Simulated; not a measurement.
{"subject": "A step of wet etching: the Si–O bond of SiF₃–OSi(OH)₃, attacked in water by F⁻, with 4 further water molecules", "context": "The cluster is a free molecule that stands for one site of SiO₂, with no lattice to hold it. The etchant is met in ammonium fluoride and buffered HF. Clusters and etchants are crossed systematically, so this needn't be a workable etch, and one step's rate isn't a film's etch rate.", "cluster_smiles": "O[Si](O)(O)[O:2][Si:1](F)(F)F", "etchant_smiles": "[F-:3]", "numbered_atoms": "1 is the centre, 2 leaves it, and 3 or an atom like it attacks. Protons on N, O, S and halogens are free to move, so the names are of the starting forms.", "total_charge": -1, "method": {"search": "A learned potential (OrbMol-v2), with a correction for the solvent that we fitted to DFT, searched at random for the complexes, intermediates and saddles, with protons passing directly or by way of the other molecules. It kept only paths on which the named etchant breaks the named bond, though a water may bind the centre too, and which leave the cluster's other bonds whole. So an attack by another of the molecules, on another bond or on a capping group may be faster. Most of that search ran on a quicker network that we taught to copy the potential, which then refined the lowest. All structures are closed shells, so no path by way of radicals, or of the solid's own electrons and holes, was searched.", "structures_and_vibrations": "B3LYP-D4 in PySCF, in a C-PCM continuum of water with SMD's radii (but at least 2 Å for metals), then converged the lowest candidates, followed each saddle downhill to both its ends by relaxations in short steps, and gave the vibrations, by differences of its forces. Its basis is def2-SVP on H to F, and def2-TZVP on heavier atoms without the main groups' f functions, with diffuse functions on N, chalcogens and halogens. Every structure, vibration and energy here is from DFT or beyond. ", "energies": "Final energies are single points by PySCF, in the def2-TZVPD basis with density fitting, in SMD's continuum of water at 25 °C, with SMD18's radii for Br and I and at least 2 Å for each metal. Elements past Kr have def2's scalar-relativistic core potentials, and there is no other relativity, no spin–orbit coupling and no counterpoise correction. The second continuum is C-PCM, with 1.2 times the van der Waals radii (1.32 Å for H, and at least 2.4 Å for metals) and no surface tensions. The values in a vacuum are on the same structures. There most ions with two or more negative charges don't bind their last electrons, which only the basis holds in. CCSD(T) is a composite estimate of its basis limit in a vacuum, with ωB97M-V's solvation energy added: Hartree–Fock in quadruple zeta, MP2's correlation extrapolated from triple and quadruple zeta (both by PySCF), and Psi4's DLPNO-CCSD(T) less its local MP2 in triple zeta, with its normal cut-offs, but for a tight one on pairs and looser ones on triples. The bases are jun-cc-pV(n+d)Z for H, B to F and Al to Cl, cc-pwCVnZ for the d block, and aug-cc-pwCVnZ less its highest diffuse shell for the heavier p block, with core potentials from Cu on. The d block's outer cores and the heavier p block's d shells are correlated, and other cores are frozen. On 14 small reactions of ours, the local approximation was 0.014 eV (0.6% of their mean size) from canonical CCSD(T) on average, and at most 0.04 eV (3%), and bound every complex a little too weakly.", "charges_and_bond_orders": "Charges, Wiberg's bond orders (both in intrinsic atomic orbitals) and frontier levels are ωB97M-V's in SMD. Atoms are numbered by their lines in that point's own structure, and angles are in degrees.", "free_energies": "A free energy adds to each method's energy the zero-point and thermal terms of a rigid rotor and harmonic oscillator, with Grimme's free-rotor entropy for soft modes, at 1 mol/L. Each state is the lowest arrangement that was found for it, with no symmetry number or entropy of conformers, so values are for one bond. Changes of conformer and of hydrogen bonds, the moves of protons away from an intermediate's centre or within the reactants' and products' complexes, and a metal's uptake of water are all taken to be fast.", "barriers_and_rates": "The barrier is the largest rise in free energy along the path, from the separate reactants, their complex, or any intermediate that is reached before that rise's top. B3LYP-D4, with estimated thermal terms, judges which minima off the path are so reached. But where such a minimum seemed deep enough to raise the barrier, and its way in lay within about 30 kJ/mol of that top, ωB97M-V at 25 °C settles it for all methods. Every method's barrier is along the path that is lowest by ωB97M-V, which needn't be its own lowest. Rates are Eyring's, with no tunnelling or recrossing. The continuum is that of pure water at 25 °C at every temperature, which is a rough stand-in for a hot or concentrated bath, and its own entropy is counted in the energy. Bringing molecules together costs a gas's entropy here, so a barrier from the separate reactants probably grows too fast with temperature, by roughly 15 kJ/mol in 100 K, and these rates give no reliable activation energy."}, "known_errors": "These calculations missed their check against measurements, in every method. On 31 measured rates of molecules in water, ωB97M-V's barriers are 13 kJ/mol (17%) off on average, which is over a hundredfold in rate. It orders 49 of 53 clearly different pairs of molecules' rates rightly, but its differences are about as far off as the measured ones are large. Against 19 etch rates of Si, Ge and their compounds, each taken as one site's barrier, it's 27 kJ/mol (30%) off, and orders only 16 of 21 clear pairs rightly, so it doesn't predict selectivities. Its 22 activation energies are 30 kJ/mol (51%) too low on average. No molecule tested an oxidation, fluoride's attack on Si, or any bond of Si or Ge but Si–O, and nothing tested HfO₂, ZrO₂, a low-k film or any III–V compound but AlN. For Si–O bonds, ωB97M-V's barriers are 13 kJ/mol (19%) too high on average for four methylsiloxanes with H₃O⁺ and OH⁻, but 30 (30%) too low against six etch rates of silica. In our own tests, three new searches in place of the one, with an earlier and less thorough way of following them up, moved 102 barriers by 4 kJ/mol (6%) on average, 13 of them by over 10, and by at most 26. Converging and vibrating the structures again in a triple-zeta basis on every atom moved 21 smaller cases' barriers by 1.2 kJ/mol (1.4%) on average, and by at most 4. The forces leave out the grid's response. Adding it, on a finer grid, moved 34 structures' free energies by 0.3 kJ/mol on average (0.4% of a typical barrier), and by at most 3.", "separate_reactants": {"about": "The zero of every level is the cluster alone at 1 mol/L, and the etchant together with its waters at 1 mol/L, each in the continuum. The etchant's waters are arranged as in a further search, for forms with fewer hydrogen bonds, whose softer vibrations lower the free energy. ", "cluster": {"centre": "Si6", "centre's_charge": 2.16, "centre's_neighbours": [{"atoms": "Si6–O5", "group": "O(Si), which leaves", "length_ang": 1.58, "bond_order": 0.79, "charge": -1.03, "hydrogen_bonds_accepted": 0}, {"atoms": "Si6–F7", "group": "F", "length_ang": 1.584, "bond_order": 0.66, "charge": -0.57, "hydrogen_bonds_accepted": 0, "angle_from_the_leaving_atom": 112}, {"atoms": "Si6–F8", "group": "F", "length_ang": 1.582, "bond_order": 0.67, "charge": -0.57, "hydrogen_bonds_accepted": 0, "angle_from_the_leaving_atom": 111}, {"atoms": "Si6–F9", "group": "F", "length_ang": 1.584, "bond_order": 0.66, "charge": -0.57, "hydrogen_bonds_accepted": 0, "angle_from_the_leaving_atom": 112}], "highest_filled_eV": -11.769, "lowest_empty_eV": 0.443, "imaginary_modes_counted_as_real_per_cm": ["36i"]}, "etchant_with_its_waters": {"molecules": "F⁻ + 4 H₂O", "highest_filled_eV": -11.175, "imaginary_modes_counted_as_real_per_cm": ["52i", "10i"]}}, "mechanism": "associative: the centre takes a new group, and the bond breaks afterwards", "lowest_path_found": [{"point": "the reactants' complex", "molecules": "Si₂H₃O₄F₃ + F⁻ + 4 H₂O", "free_energy_at_25_C_kJ_per_mol": {"ωB97M-V": 17.8, "PBE0-D3(BJ)": 15.4, "r²SCAN-D4": 7.5, "LC-ωPBE-D3(BJ)": 23.1, "ωB97M-V in C-PCM": 7.1}, "energy_without_thermal_terms_by_ωB97M-V_kJ_per_mol": -69.2, "centre": "Si6", "centre's_charge": 2.12, "centre's_neighbours": [{"atoms": "Si6–O5", "group": "O(Si), which leaves", "length_ang": 1.569, "bond_order": 0.81, "charge": -1.02, "hydrogen_bonds_accepted": 0}, {"atoms": "Si6–F7", "group": "F", "length_ang": 1.586, "bond_order": 0.66, "charge": -0.57, "hydrogen_bonds_accepted": 0, "angle_from_the_leaving_atom": 115}, {"atoms": "Si6–F8", "group": "F", "length_ang": 1.595, "bond_order": 0.65, "charge": -0.58, "hydrogen_bonds_accepted": 0, "angle_from_the_leaving_atom": 110}, {"atoms": "Si6–F9", "group": "F", "length_ang": 1.585, "bond_order": 0.66, "charge": -0.57, "hydrogen_bonds_accepted": 0, "angle_from_the_leaving_atom": 114}]}, {"point": "saddle 1", "what": "Between the two ends of its descents, Si6–F10 forms.", "unstable_mode_per_cm": "48i", "that_mode_mostly_changes": ["Si6–F10"], "free_energy_at_25_C_kJ_per_mol": {"ωB97M-V": 21.0, "PBE0-D3(BJ)": 21.2, "r²SCAN-D4": 10.1, "LC-ωPBE-D3(BJ)": 28.6, "ωB97M-V in C-PCM": 13.7}, "energy_without_thermal_terms_by_ωB97M-V_kJ_per_mol": -72.5, "centre": "Si6", "centre's_charge": 2.11, "centre's_neighbours": [{"atoms": "Si6–O5", "group": "O(Si), which leaves", "length_ang": 1.577, "bond_order": 0.8, "charge": -1.02, "hydrogen_bonds_accepted": 0}, {"atoms": "Si6–F7", "group": "F", "length_ang": 1.586, "bond_order": 0.66, "charge": -0.57, "hydrogen_bonds_accepted": 0, "angle_from_the_leaving_atom": 116}, {"atoms": "Si6–F8", "group": "F", "length_ang": 1.586, "bond_order": 0.66, "charge": -0.57, "hydrogen_bonds_accepted": 0, "angle_from_the_leaving_atom": 116}, {"atoms": "Si6–F9", "group": "F", "length_ang": 1.602, "bond_order": 0.63, "charge": -0.58, "hydrogen_bonds_accepted": 0, "angle_from_the_leaving_atom": 107}, {"atoms": "Si6–F10", "group": "F", "length_ang": 2.693, "bond_order": 0.09, "charge": -0.67, "hydrogen_bonds_accepted": 3, "angle_from_the_leaving_atom": 79}]}, {"point": "intermediate 1", "what": "an adduct", "molecules": "Si₂H₃O₄F₄⁻ + 4 H₂O", "free_energy_at_25_C_kJ_per_mol": {"ωB97M-V": -27.7, "PBE0-D3(BJ)": -25.5, "r²SCAN-D4": -32.3, "LC-ωPBE-D3(BJ)": -19.0, "ωB97M-V in C-PCM": -33.7}, "energy_without_thermal_terms_by_ωB97M-V_kJ_per_mol": -124.5, "centre": "Si6", "centre's_charge": 2.05, "centre's_neighbours": [{"atoms": "Si6–O5", "group": "O(Si), which leaves", "length_ang": 1.631, "bond_order": 0.7, "charge": -1.03, "hydrogen_bonds_accepted": 0}, {"atoms": "Si6–F7", "group": "F", "length_ang": 1.631, "bond_order": 0.6, "charge": -0.6, "hydrogen_bonds_accepted": 0, "angle_from_the_leaving_atom": 120}, {"atoms": "Si6–F8", "group": "F", "length_ang": 1.707, "bond_order": 0.51, "charge": -0.61, "hydrogen_bonds_accepted": 1, "angle_from_the_leaving_atom": 94}, {"atoms": "Si6–F9", "group": "F", "length_ang": 1.728, "bond_order": 0.48, "charge": -0.6, "hydrogen_bonds_accepted": 2, "angle_from_the_leaving_atom": 93}, {"atoms": "Si6–F10", "group": "F", "length_ang": 1.63, "bond_order": 0.61, "charge": -0.6, "hydrogen_bonds_accepted": 0, "angle_from_the_leaving_atom": 119}]}, {"point": "saddle 2", "what": "Between the two ends of its descents, Si6–O11 forms.", "unstable_mode_per_cm": "75i", "that_mode_mostly_changes": ["Si6–O11"], "free_energy_at_25_C_kJ_per_mol": {"ωB97M-V": -11.9, "PBE0-D3(BJ)": -4.2, "r²SCAN-D4": -13.7, "LC-ωPBE-D3(BJ)": -1.1, "ωB97M-V in C-PCM": -20.0}, "energy_without_thermal_terms_by_ωB97M-V_kJ_per_mol": -105.8, "centre": "Si6", "centre's_charge": 2.02, "centre's_neighbours": [{"atoms": "Si6–O5", "group": "O(Si), which leaves", "length_ang": 1.674, "bond_order": 0.65, "charge": -1.04, "hydrogen_bonds_accepted": 0}, {"atoms": "Si6–F7", "group": "F", "length_ang": 1.656, "bond_order": 0.57, "charge": -0.61, "hydrogen_bonds_accepted": 0, "angle_from_the_leaving_atom": 152}, {"atoms": "Si6–F8", "group": "F", "length_ang": 1.69, "bond_order": 0.52, "charge": -0.63, "hydrogen_bonds_accepted": 0, "angle_from_the_leaving_atom": 91}, {"atoms": "Si6–F9", "group": "F", "length_ang": 1.701, "bond_order": 0.51, "charge": -0.61, "hydrogen_bonds_accepted": 1, "angle_from_the_leaving_atom": 89}, {"atoms": "Si6–F10", "group": "F", "length_ang": 1.635, "bond_order": 0.58, "charge": -0.61, "hydrogen_bonds_accepted": 0, "angle_from_the_leaving_atom": 106}, {"atoms": "Si6–O11", "group": "OH₂", "length_ang": 2.762, "bond_order": 0.08, "charge": -0.75, "hydrogen_bonds_accepted": 1, "angle_from_the_leaving_atom": 77}]}, {"point": "intermediate 2", "what": "an adduct", "molecules": "Si₂H₅O₅F₄⁻ + 3 H₂O", "free_energy_at_25_C_kJ_per_mol": {"ωB97M-V": -26.0, "PBE0-D3(BJ)": -15.0, "r²SCAN-D4": -28.1, "LC-ωPBE-D3(BJ)": -16.3, "ωB97M-V in C-PCM": -29.2}, "energy_without_thermal_terms_by_ωB97M-V_kJ_per_mol": -130.1, "centre": "Si6", "centre's_charge": 1.97, "centre's_neighbours": [{"atoms": "Si6–O5", "group": "O(Si), which leaves", "length_ang": 1.706, "bond_order": 0.59, "charge": -1.05, "hydrogen_bonds_accepted": 0}, {"atoms": "Si6–F7", "group": "F", "length_ang": 1.711, "bond_order": 0.49, "charge": -0.63, "hydrogen_bonds_accepted": 1, "angle_from_the_leaving_atom": 92}, {"atoms": "Si6–F8", "group": "F", "length_ang": 1.687, "bond_order": 0.53, "charge": -0.64, "hydrogen_bonds_accepted": 0, "angle_from_the_leaving_atom": 173}, {"atoms": "Si6–F9", "group": "F", "length_ang": 1.697, "bond_order": 0.51, "charge": -0.61, "hydrogen_bonds_accepted": 1, "angle_from_the_leaving_atom": 95}, {"atoms": "Si6–F10", "group": "F", "length_ang": 1.713, "bond_order": 0.49, "charge": -0.62, "hydrogen_bonds_accepted": 1, "angle_from_the_leaving_atom": 90}, {"atoms": "Si6–O11", "group": "OH₂", "length_ang": 1.93, "bond_order": 0.37, "charge": -0.69, "hydrogen_bonds_accepted": 0, "angle_from_the_leaving_atom": 88}]}, {"point": "saddle 3", "what": "Between the two ends of its descents, H19 moves from O13 to O12 and H20 moves from O11 to O13.", "unstable_mode_per_cm": "790i", "that_mode_mostly_changes": ["O13–H19", "O12–H19"], "free_energy_at_25_C_kJ_per_mol": {"ωB97M-V": 8.5, "PBE0-D3(BJ)": 11.1, "r²SCAN-D4": -6.4, "LC-ωPBE-D3(BJ)": 11.9, "ωB97M-V in C-PCM": 4.8}, "energy_without_thermal_terms_by_ωB97M-V_kJ_per_mol": -86.8, "note": "By ωB97M-V, with the thermal terms, it lies under a neighbouring minimum, and so is no barrier from that side.", "centre": "Si6", "centre's_charge": 1.96, "centre's_neighbours": [{"atoms": "Si6–O5", "group": "O(Si), which leaves", "length_ang": 1.737, "bond_order": 0.54, "charge": -1.04, "hydrogen_bonds_accepted": 0}, {"atoms": "Si6–F7", "group": "F", "length_ang": 1.734, "bond_order": 0.47, "charge": -0.64, "hydrogen_bonds_accepted": 1, "angle_from_the_leaving_atom": 92}, {"atoms": "Si6–F8", "group": "F", "length_ang": 1.71, "bond_order": 0.51, "charge": -0.65, "hydrogen_bonds_accepted": 0, "angle_from_the_leaving_atom": 177}, {"atoms": "Si6–F9", "group": "F", "length_ang": 1.703, "bond_order": 0.51, "charge": -0.65, "hydrogen_bonds_accepted": 0, "angle_from_the_leaving_atom": 92}, {"atoms": "Si6–F10", "group": "F", "length_ang": 1.753, "bond_order": 0.45, "charge": -0.62, "hydrogen_bonds_accepted": 1, "angle_from_the_leaving_atom": 89}, {"atoms": "Si6–O11", "group": "OH", "length_ang": 1.798, "bond_order": 0.51, "charge": -0.84, "hydrogen_bonds_accepted": 1, "angle_from_the_leaving_atom": 89}], "other_changing_bonds": [{"atoms": "O11–H20", "length_ang": 1.373, "bond_order": 0.28}, {"atoms": "O12–H19", "length_ang": 1.211, "bond_order": 0.42}, {"atoms": "O13–H19", "length_ang": 1.208, "bond_order": 0.42}, {"atoms": "O13–H20", "length_ang": 1.09, "bond_order": 0.56}]}, {"point": "intermediate 3", "what": "an adduct", "molecules": "Si₂H₄O₅F₄²⁻ + H₃O⁺ + 2 H₂O", "free_energy_at_25_C_kJ_per_mol": {"ωB97M-V": 12.3, "PBE0-D3(BJ)": 18.9, "r²SCAN-D4": 3.2, "LC-ωPBE-D3(BJ)": 18.2, "ωB97M-V in C-PCM": 12.9}, "energy_without_thermal_terms_by_ωB97M-V_kJ_per_mol": -94.7, "centre": "Si6", "centre's_charge": 1.95, "centre's_neighbours": [{"atoms": "Si6–O5", "group": "O(Si), which leaves", "length_ang": 1.811, "bond_order": 0.48, "charge": -1.0, "hydrogen_bonds_accepted": 1}, {"atoms": "Si6–F7", "group": "F", "length_ang": 1.732, "bond_order": 0.47, "charge": -0.64, "hydrogen_bonds_accepted": 0, "angle_from_the_leaving_atom": 90}, {"atoms": "Si6–F8", "group": "F", "length_ang": 1.708, "bond_order": 0.51, "charge": -0.65, "hydrogen_bonds_accepted": 0, "angle_from_the_leaving_atom": 178}, {"atoms": "Si6–F9", "group": "F", "length_ang": 1.704, "bond_order": 0.51, "charge": -0.65, "hydrogen_bonds_accepted": 0, "angle_from_the_leaving_atom": 91}, {"atoms": "Si6–F10", "group": "F", "length_ang": 1.702, "bond_order": 0.5, "charge": -0.66, "hydrogen_bonds_accepted": 0, "angle_from_the_leaving_atom": 89}, {"atoms": "Si6–O11", "group": "OH", "length_ang": 1.795, "bond_order": 0.52, "charge": -0.86, "hydrogen_bonds_accepted": 2, "angle_from_the_leaving_atom": 88}]}, {"point": "saddle 4", "what": "Between the two ends of its descents, H19 moves from O13 to O5.", "unstable_mode_per_cm": "576i", "that_mode_mostly_changes": ["O5–H19", "O13–H19"], "free_energy_at_25_C_kJ_per_mol": {"ωB97M-V": 1.1, "PBE0-D3(BJ)": 6.6, "r²SCAN-D4": -8.9, "LC-ωPBE-D3(BJ)": 6.4, "ωB97M-V in C-PCM": -1.6}, "energy_without_thermal_terms_by_ωB97M-V_kJ_per_mol": -92.4, "note": "By ωB97M-V, with the thermal terms, it lies under a neighbouring minimum, and so is no barrier from that side.", "centre": "Si6", "centre's_charge": 1.96, "centre's_neighbours": [{"atoms": "Si6–O5", "group": "O(Si), which leaves", "length_ang": 1.88, "bond_order": 0.41, "charge": -0.93, "hydrogen_bonds_accepted": 1}, {"atoms": "Si6–F7", "group": "F", "length_ang": 1.72, "bond_order": 0.48, "charge": -0.64, "hydrogen_bonds_accepted": 0, "angle_from_the_leaving_atom": 87}, {"atoms": "Si6–F8", "group": "F", "length_ang": 1.696, "bond_order": 0.52, "charge": -0.65, "hydrogen_bonds_accepted": 0, "angle_from_the_leaving_atom": 175}, {"atoms": "Si6–F9", "group": "F", "length_ang": 1.685, "bond_order": 0.51, "charge": -0.65, "hydrogen_bonds_accepted": 0, "angle_from_the_leaving_atom": 88}, {"atoms": "Si6–F10", "group": "F", "length_ang": 1.732, "bond_order": 0.48, "charge": -0.63, "hydrogen_bonds_accepted": 1, "angle_from_the_leaving_atom": 86}, {"atoms": "Si6–O11", "group": "OH", "length_ang": 1.746, "bond_order": 0.57, "charge": -0.9, "hydrogen_bonds_accepted": 1, "angle_from_the_leaving_atom": 91}], "other_changing_bonds": [{"atoms": "O5–H19", "length_ang": 1.219, "bond_order": 0.4}, {"atoms": "O13–H19", "length_ang": 1.201, "bond_order": 0.43}]}, {"point": "intermediate 4", "what": "an adduct", "molecules": "Si₂H₅O₅F₄⁻ + 3 H₂O", "free_energy_at_25_C_kJ_per_mol": {"ωB97M-V": -2.8, "PBE0-D3(BJ)": 5.6, "r²SCAN-D4": -8.5, "LC-ωPBE-D3(BJ)": 4.3, "ωB97M-V in C-PCM": -11.7}, "energy_without_thermal_terms_by_ωB97M-V_kJ_per_mol": -104.4, "centre": "Si6", "centre's_charge": 1.98, "centre's_neighbours": [{"atoms": "Si6–O5", "group": "OH(Si), which leaves", "length_ang": 1.92, "bond_order": 0.36, "charge": -0.85, "hydrogen_bonds_accepted": 0}, {"atoms": "Si6–F7", "group": "F", "length_ang": 1.681, "bond_order": 0.53, "charge": -0.64, "hydrogen_bonds_accepted": 0, "angle_from_the_leaving_atom": 179}, {"atoms": "Si6–F8", "group": "F", "length_ang": 1.703, "bond_order": 0.5, "charge": -0.64, "hydrogen_bonds_accepted": 0, "angle_from_the_leaving_atom": 86}, {"atoms": "Si6–F9", "group": "F", "length_ang": 1.691, "bond_order": 0.51, "charge": -0.65, "hydrogen_bonds_accepted": 0, "angle_from_the_leaving_atom": 87}, {"atoms": "Si6–F10", "group": "F", "length_ang": 1.692, "bond_order": 0.53, "charge": -0.65, "hydrogen_bonds_accepted": 0, "angle_from_the_leaving_atom": 88}, {"atoms": "Si6–O11", "group": "OH", "length_ang": 1.77, "bond_order": 0.54, "charge": -0.86, "hydrogen_bonds_accepted": 2, "angle_from_the_leaving_atom": 86}]}, {"point": "saddle 5", "what": "Between the two ends of its descents, Si6–O5 breaks.", "unstable_mode_per_cm": "38i", "that_mode_mostly_changes": ["O5–Si6"], "free_energy_at_25_C_kJ_per_mol": {"ωB97M-V": 0.4, "PBE0-D3(BJ)": 9.8, "r²SCAN-D4": -2.2, "LC-ωPBE-D3(BJ)": 11.3, "ωB97M-V in C-PCM": -6.2}, "energy_without_thermal_terms_by_ωB97M-V_kJ_per_mol": -94.9, "centre": "Si6", "centre's_charge": 2.01, "centre's_neighbours": [{"atoms": "Si6–O5", "group": "OH(Si), which leaves", "length_ang": 2.529, "bond_order": 0.12, "charge": -0.9, "hydrogen_bonds_accepted": 0}, {"atoms": "Si6–F7", "group": "F", "length_ang": 1.645, "bond_order": 0.57, "charge": -0.62, "hydrogen_bonds_accepted": 0, "angle_from_the_leaving_atom": 176}, {"atoms": "Si6–F8", "group": "F", "length_ang": 1.668, "bond_order": 0.56, "charge": -0.62, "hydrogen_bonds_accepted": 0, "angle_from_the_leaving_atom": 78}, {"atoms": "Si6–F9", "group": "F", "length_ang": 1.697, "bond_order": 0.5, "charge": -0.61, "hydrogen_bonds_accepted": 1, "angle_from_the_leaving_atom": 84}, {"atoms": "Si6–F10", "group": "F", "length_ang": 1.679, "bond_order": 0.54, "charge": -0.64, "hydrogen_bonds_accepted": 0, "angle_from_the_leaving_atom": 82}, {"atoms": "Si6–O13", "group": "OH", "length_ang": 1.692, "bond_order": 0.66, "charge": -0.9, "hydrogen_bonds_accepted": 1, "angle_from_the_leaving_atom": 82}]}, {"point": "the products' complex", "molecules": "SiHOF₄⁻ + SiH₄O₄ + 3 H₂O", "free_energy_at_25_C_kJ_per_mol": {"ωB97M-V": -22.5, "PBE0-D3(BJ)": -21.5, "r²SCAN-D4": -28.4, "LC-ωPBE-D3(BJ)": -14.7, "ωB97M-V in C-PCM": -27.1}, "energy_without_thermal_terms_by_ωB97M-V_kJ_per_mol": -114.5, "centre": "Si6", "centre's_charge": 2.04, "centre's_neighbours": [{"atoms": "Si6–O5", "group": "OH(Si), which leaves", "length_ang": 5.246, "bond_order": 0, "charge": -0.95, "hydrogen_bonds_accepted": 0}, {"atoms": "Si6–F7", "group": "F", "length_ang": 1.635, "bond_order": 0.59, "charge": -0.6, "hydrogen_bonds_accepted": 0}, {"atoms": "Si6–F8", "group": "F", "length_ang": 1.633, "bond_order": 0.6, "charge": -0.6, "hydrogen_bonds_accepted": 0}, {"atoms": "Si6–F9", "group": "F", "length_ang": 1.679, "bond_order": 0.53, "charge": -0.64, "hydrogen_bonds_accepted": 0}, {"atoms": "Si6–F10", "group": "F", "length_ang": 1.742, "bond_order": 0.46, "charge": -0.6, "hydrogen_bonds_accepted": 2}, {"atoms": "Si6–O11", "group": "OH", "length_ang": 1.649, "bond_order": 0.73, "charge": -0.9, "hydrogen_bonds_accepted": 1}]}], "barrier": {"at_25_C_kJ_per_mol": {"ωB97M-V": 40.0, "PBE0-D3(BJ)": 44.4, "r²SCAN-D4": 35.5, "LC-ωPBE-D3(BJ)": 37.1, "ωB97M-V in C-PCM": 46.6}, "range_over_the_methods_kJ_per_mol": 11.1, "that_range_as_percent_of_ωB97M-V's_barrier": 28, "by_ωB97M-V_it_runs": "from intermediate 1 to intermediate 3", "its_parts_by_ωB97M-V_kJ_per_mol": {"energy_in_a_vacuum": 180.1, "the_continuum": -150.3, "zero_point_energy": 1.7, "thermal_enthalpy": -6.0, "minus_T_times_entropy": 14.5}, "the_same_rise_by_the_structures'_B3LYP-D4_kJ_per_mol": 42.1}, "rates": [{"celsius": 25, "barrier_by_ωB97M-V_kJ_per_mol": 40.0, "log10_of_the_rate_per_second_with_1_mol_per_L_of_etchant": {"ωB97M-V": 5.8, "PBE0-D3(BJ)": 5.0, "r²SCAN-D4": 6.6, "LC-ωPBE-D3(BJ)": 6.3, "ωB97M-V in C-PCM": 4.6}}, {"celsius": 80, "barrier_by_ωB97M-V_kJ_per_mol": 42.1, "log10_of_the_rate_per_second_with_1_mol_per_L_of_etchant": {"ωB97M-V": 6.6, "PBE0-D3(BJ)": 6.0, "r²SCAN-D4": 7.3, "LC-ωPBE-D3(BJ)": 6.5, "ωB97M-V in C-PCM": 5.7}}], "net_reaction": {"about": "That bond's reaction with the neutral reagent, between separate molecules in the continuum with no explicit water, each at 1 mol/L but for water, which is pure. Against eight measured equilibria, ωB97M-V's net reactions are 28 kJ/mol (109%) too favourable for the four in which HF replaces a borate's OH, and 6 (47%) off on average for the rest. Against the NBS tables (Wagman et al., J. Phys. Chem. Ref. Data 11, Suppl. 2, 1982), ωB97M-V in SMD hydrates a lone HF 14 kJ/mol (43%) too weakly, and a water 4 kJ/mol (16%) too strongly, which by itself makes the side with HF too high.", "smiles": "F + O[Si](O)(O)O[Si](F)(F)F >> F[Si](F)(F)F + O[Si](O)(O)O", "free_energy_at_25_C_kJ_per_mol": {"ωB97M-V": -12.5, "PBE0-D3(BJ)": -11.0, "r²SCAN-D4": -15.7, "LC-ωPBE-D3(BJ)": -8.5, "CCSD(T)": -12.9, "ωB97M-V in C-PCM": -8.7}, "energy_without_thermal_terms_by_ωB97M-V_kJ_per_mol": -4.9}, "other_saddles_or_held_points": {"about": "These are the structures' own B3LYP-D4 energies, with no thermal terms, above the reactants' complex. None is on the paths above.", "list": [{"between": ["an adduct", "an adduct"], "is_a_saddle": true, "energy_kJ_per_mol": -7.1, "changing_bonds_ang": ["O–H 1.16", "O–H 1.27"]}, {"between": ["intermediate 4", "intermediate 2"], "is_a_saddle": true, "energy_kJ_per_mol": 1.6, "changing_bonds_ang": ["O–H 1.54", "O–H 1.18", "O–H 1.03", "O–H 1.53", "O–H 1.24", "O–H 1.02"]}, {"between": ["the reactants' complex", "an adduct"], "is_a_saddle": false, "energy_kJ_per_mol": 9.0, "changing_bonds_ang": ["Si–O 3.37"]}, {"between": ["intermediate 3", "an adduct"], "is_a_saddle": true, "energy_kJ_per_mol": 15.3, "changing_bonds_ang": ["Si–F 2.39", "F–H 1.06", "O–H 1.31"]}, {"between": ["intermediate 2", "an adduct"], "is_a_saddle": true, "energy_kJ_per_mol": 18.2, "changing_bonds_ang": ["Si–F 2.37", "F–H 1.03", "O–H 1.37"]}, {"between": ["the products' complex", "intermediate 2"], "is_a_saddle": true, "energy_kJ_per_mol": 24.8, "changing_bonds_ang": ["O–Si 1.91", "O–H 1.26", "O–H 1.49", "O–H 1.05", "O–H 1.17"]}]}, "starts_in_the_search": 9994, "series": ["Si–OSi(OH)₃, with OH or F on the centre, in which what changes is the number of F groups on the centre", "SiF–OSi(OH)₃, with F or OSi(OH)₃ on the centre, in which what changes is the number of OSi(OH)₃ groups on the centre", "SiF₃ bound to another Si through O, in which what changes is the group that leaves", "SiF₃ bound to a glass's dopant through O, in which what changes is the group that leaves", "MF₃–OM(OH)₃, in which what changes is the element M", "MF₃–OSi(OH)₃, in which what changes is the element M", "SiF₃–OSi(OH)₃ with each etchant"], "structures_ang": {"the separate cluster": ["O -0.281 1.280 1.276", "Si -0.908 -0.029 0.536", "O -2.305 0.234 -0.246", "O -1.263 -1.268 1.523", "O 0.275 -0.456 -0.522", "Si 1.671 -0.263 -1.237", "F 1.926 1.240 -1.670", "F 1.758 -1.148 -2.545", "F 2.882 -0.685 -0.307", "H -0.795 1.749 1.951", "H -2.367 0.950 -0.896", "H -0.592 -1.604 2.136"], "the reactants' complex": ["O -0.395 0.535 1.834", "Si -0.956 -0.771 1.059", "O -2.576 -0.763 0.917", "O -0.566 -2.162 1.804", "O -0.275 -0.775 -0.449", "Si -0.011 -0.768 -1.995", "F -1.254 -0.337 -2.881", "F 0.338 -2.245 -2.488", "F 1.244 0.094 -2.438", "F 1.228 1.969 0.572", "O 2.127 -2.227 1.876", "O -3.150 1.478 -0.481", "O -0.608 2.085 -1.263", "O 2.941 0.002 0.518", "H 0.268 1.138 1.361", "H -2.922 0.032 0.427", "H 0.417 -2.280 1.916", "H 2.511 -2.151 2.763", "H 2.425 -1.412 1.394", "H -3.645 1.289 -1.292", "H -2.249 1.758 -0.789", "H 0.124 2.121 -0.585", "H -0.447 2.823 -1.868", "H 2.299 0.765 0.496", "H 3.131 -0.199 -0.410"], "saddle 1": ["O -0.071 1.024 1.304", "Si -0.779 -0.439 1.362", "O -2.384 -0.350 1.590", "O -0.187 -1.372 2.553", "O -0.482 -1.173 -0.093", "Si 0.035 -1.356 -1.571", "F 1.608 -1.432 -1.764", "F -0.612 -0.410 -2.668", "F -0.441 -2.811 -2.043", "F 0.946 1.117 -1.013", "O 2.441 -1.647 2.024", "O -3.376 1.033 -0.496", "O -1.285 2.362 -1.665", "O 3.131 0.293 0.213", "H 0.379 1.194 0.422", "H -2.852 0.157 0.870", "H 0.794 -1.530 2.466", "H 2.610 -2.490 1.577", "H 2.687 -0.951 1.360", "H -2.618 1.507 -0.927", "H -3.712 0.428 -1.175", "H -1.212 3.243 -1.271", "H -0.421 1.916 -1.462", "H 2.340 0.622 -0.289", "H 3.462 1.065 0.695"], "intermediate 1": ["O -1.982 -0.860 -0.381", "Si -0.808 -0.189 -1.307", "O 0.174 -1.310 -1.971", "O -1.496 0.595 -2.556", "O 0.067 0.837 -0.388", "Si 0.189 1.763 0.949", "F -1.085 1.932 1.954", "F -0.300 3.183 0.138", "F 0.706 0.433 1.924", "F 1.616 2.480 1.275", "O 2.906 -1.074 1.163", "O 1.270 -2.875 -0.039", "O -0.720 -2.026 1.743", "O -2.124 3.147 -1.913", "H -1.657 -1.327 0.431", "H 0.603 -1.947 -1.345", "H -1.787 1.529 -2.382", "H -3.018 3.238 -1.548", "H 1.977 -2.302 0.359", "H -0.049 -2.505 1.208", "H 1.675 -3.742 -0.194", "H -0.252 -1.220 2.029", "H 3.429 -0.550 0.537", "H -1.525 3.261 -1.146", "H 2.191 -0.473 1.457"], "saddle 2": ["O -2.216 -0.494 -0.786", "Si -1.210 0.530 -1.582", "O -0.438 -0.218 -2.804", "O -2.072 1.696 -2.362", "O -0.138 1.132 -0.515", "Si -0.187 2.109 0.843", "F -0.488 2.364 2.451", "F -1.808 2.483 0.547", "F 1.310 1.456 1.319", "F 0.417 3.553 0.370", "O -1.336 -0.240 1.733", "O 1.556 -1.863 -2.062", "O 0.460 -2.276 1.929", "O 2.293 -0.902 0.403", "H -2.057 -0.495 0.193", "H 2.311 -1.796 -2.666", "H -2.570 2.296 -1.787", "H 3.227 -0.944 0.660", "H 0.297 -0.842 -2.563", "H 1.175 -1.882 1.374", "H 1.883 -1.503 -1.201", "H -0.709 -0.993 1.881", "H 0.140 -3.038 1.423", "H 1.989 0.000 0.644", "H -1.831 -0.133 2.558"], "intermediate 2": ["O 0.368 -2.598 -0.662", "Si 0.219 -1.618 0.661", "O 1.347 -1.999 1.788", "O -1.217 -1.923 1.391", "O 0.338 -0.081 0.201", "Si 0.707 0.918 -1.131", "F 1.207 -0.414 -2.080", "F 0.862 1.900 -2.494", "F 2.302 1.225 -0.635", "F 0.121 2.280 -0.272", "O -1.085 0.596 -1.768", "O -1.929 2.129 1.507", "O -2.803 -0.019 0.141", "O 3.588 -0.656 0.934", "H 0.705 -2.105 -1.435", "H 2.235 -1.618 1.574", "H -1.957 -1.394 1.015", "H -1.448 1.285 -2.347", "H -2.628 0.764 0.731", "H -1.787 0.367 -1.081", "H -1.132 2.209 0.937", "H -3.751 -0.007 -0.062", "H -1.587 1.908 2.387", "H 3.171 0.020 0.358", "H 4.155 -1.172 0.341"], "saddle 3": ["O 0.914 -2.695 -1.371", "Si 0.261 -1.774 -0.173", "O 0.636 -2.483 1.278", "O -1.378 -1.861 -0.220", "O 0.795 -0.272 -0.236", "Si 1.302 0.914 -1.400", "F 1.557 -0.298 -2.613", "F 1.732 2.126 -2.527", "F 2.932 0.774 -0.926", "F 1.091 2.159 -0.185", "O -0.409 1.107 -1.918", "O -0.740 1.635 1.644", "O -2.115 0.845 -0.171", "O -0.082 -0.474 3.140", "H 1.261 -2.125 -2.086", "H 1.564 -2.716 1.433", "H -1.846 -1.001 -0.190", "H -0.530 1.861 -2.512", "H -1.514 1.252 0.795", "H -1.417 1.014 -0.990", "H 0.055 1.850 1.088", "H -2.930 1.347 -0.329", "H -0.489 0.845 2.210", "H -0.828 -0.787 3.674", "H 0.175 -1.242 2.582"], "intermediate 3": ["O -0.873 -1.533 1.261", "Si -1.101 -1.367 -0.363", "O -1.297 -2.818 -1.112", "O -2.524 -0.627 -0.669", "O 0.167 -0.508 -0.936", "Si 1.905 -0.979 -0.740", "F 1.423 -2.631 -0.538", "F 3.535 -1.429 -0.504", "F 2.043 -1.258 -2.415", "F 2.352 0.646 -0.978", "O 1.714 -0.708 1.024", "O 1.154 1.789 1.663", "O -0.128 1.997 -0.504", "O -2.726 2.088 -0.061", "H 0.067 -1.308 1.473", "H -0.470 -3.329 -1.131", "H -2.654 0.306 -0.392", "H 2.455 -1.078 1.523", "H -0.006 1.005 -0.784", "H 0.582 1.777 2.446", "H 1.410 0.828 1.496", "H -1.110 2.136 -0.337", "H 0.356 2.034 0.419", "H -2.999 2.361 0.830", "H -3.276 2.606 -0.672"], "saddle 4": ["O -0.208 3.255 -0.178", "Si -0.819 1.785 0.204", "O -2.195 1.594 -0.642", "O -1.215 1.684 1.796", "O 0.281 0.631 -0.205", "Si 2.093 0.612 0.292", "F 1.633 1.497 1.694", "F 3.735 0.724 0.703", "F 2.420 -0.232 -1.129", "F 2.231 2.116 -0.554", "O 1.880 -0.902 1.136", "O -3.143 -0.986 -0.814", "O -0.505 -1.318 -1.404", "O 0.779 -3.044 0.071", "H 0.744 3.200 -0.398", "H -2.631 0.710 -0.652", "H -0.441 1.636 2.382", "H 1.599 -0.777 2.052", "H -0.106 -0.345 -0.825", "H -1.480 -1.362 -1.237", "H -3.478 -1.401 -0.003", "H -0.076 -2.093 -0.918", "H -3.821 -1.155 -1.488", "H 1.464 -3.554 -0.388", "H 1.257 -2.273 0.505"], "intermediate 4": ["O -2.213 -0.200 -0.670", "Si -0.962 0.341 -1.557", "O -0.259 -0.791 -2.481", "O -1.399 1.504 -2.613", "O 0.181 0.881 -0.451", "Si -0.129 1.808 1.202", "F -0.440 2.604 2.649", "F -1.456 2.523 0.410", "F 1.253 1.031 1.791", "F 0.856 3.055 0.621", "O -1.129 0.418 1.650", "O 1.152 -2.415 -0.835", "O -0.015 -2.052 1.570", "O 2.533 -0.066 -0.812", "H -2.039 -0.059 0.303", "H 0.228 -1.504 -1.994", "H -1.915 2.248 -2.268", "H 3.059 0.061 -0.007", "H 2.276 -1.019 -0.810", "H 0.710 -2.362 0.058", "H 1.384 -3.345 -0.976", "H -0.415 -1.144 1.629", "H -0.752 -2.661 1.726", "H 1.150 0.560 -0.578", "H -1.657 0.584 2.444"], "saddle 5": ["O 2.397 -2.104 0.398", "Si 2.315 -0.474 0.234", "O 2.410 0.055 -1.302", "O 3.647 0.169 0.939", "O 0.902 -0.019 0.929", "Si -1.192 -1.437 0.939", "F -2.516 -2.406 1.059", "F -0.355 -2.037 2.251", "F -0.266 -2.480 -0.027", "F -1.743 -0.189 1.917", "O 0.026 2.464 0.551", "O -2.605 2.039 -0.218", "O -1.526 -0.542 -0.457", "O 0.071 -0.207 -2.565", "H 1.531 -2.544 0.288", "H 1.575 -0.038 -1.842", "H 3.846 -0.081 1.853", "H -0.908 2.393 0.246", "H 0.586 0.917 0.773", "H -3.279 2.236 0.452", "H -2.932 2.446 -1.036", "H -1.969 0.318 -0.306", "H -0.543 -0.379 -1.796", "H 0.029 -1.007 -3.110", "H 0.497 2.907 -0.171"], "the products' complex": ["O 0.078 -2.706 2.761", "Si 0.007 -1.291 1.930", "O 0.935 -0.212 2.721", "O 0.594 -1.406 0.400", "O -1.586 -0.954 1.916", "Si 0.527 1.570 -2.168", "F -0.614 2.690 -1.825", "F 0.738 1.172 -3.738", "F 1.688 2.776 -2.300", "F -0.734 0.370 -2.102", "O 1.380 0.831 -0.966", "O -0.797 -2.365 -1.668", "O -2.612 0.508 -0.080", "O 1.818 2.002 1.464", "H 0.948 -3.026 3.038", "H 1.262 0.611 2.267", "H 0.054 -1.883 -0.288", "H -1.952 -0.385 1.187", "H 2.760 2.161 1.624", "H -1.702 -2.652 -1.471", "H -0.889 -1.453 -2.008", "H -1.974 0.507 -0.823", "H -2.717 1.443 0.155", "H 1.762 1.687 0.530", "H 1.026 0.006 -0.555"]}, "run_times": ["search by a learned potential (OrbMol-v2) plus a model of solvation (25 atoms): 873 s on 32 vCPUs (AMD EPYC).", "convergence of saddles, with the descents to their ends, by B3LYP-D4 in C-PCM water, in PySCF, 11 runs (25 atoms): 227 to 763 s each on 8 vCPUs (AMD EPYC, Intel Xeon).", "relaxation of the lowest candidates by B3LYP-D4 in C-PCM water, in PySCF, 7 runs (25 atoms): 70 to 531 s each on 8 vCPUs (AMD EPYC, Intel Xeon).", "vibrations by B3LYP-D4 in C-PCM water, in PySCF, 12 runs (12 to 25 atoms): 113 to 1,265 s each on 16 vCPUs (AMD EPYC, Intel Xeon).", "def2-TZVPD single points in PySCF, in four functionals in SMD water, and in ωB97M-V also in C-PCM and a vacuum, 16 runs (25 atoms): 461 to 956 s each on 8 vCPUs (AMD EPYC, Intel Xeon).", "search by a learned potential (OrbMol-v2) plus a model of solvation, 2 runs (12 to 13 atoms): 83 to 417 s each on 16 vCPUs (AMD EPYC, Intel Xeon).", "relaxation of the lowest candidates by B3LYP-D4 in C-PCM water, in PySCF, 5 runs (2 to 13 atoms): 12 to 435 s each on 4 vCPUs (AMD EPYC, Intel Xeon).", "vibrations by B3LYP-D4 in C-PCM water, in PySCF, 4 runs (2 to 13 atoms): 7 to 176 s each on 4 vCPUs (AMD EPYC).", "search by a learned potential (OrbMol-v2) plus a model of solvation, 3 runs (2 to 9 atoms): 11 to 208 s each on 4 vCPUs (AMD EPYC, Intel Xeon).", "def2-TZVPD single points in PySCF, in four functionals in SMD water, and in ωB97M-V also in C-PCM and a vacuum, 5 runs (2 to 13 atoms): 11 to 238 s each on 4 vCPUs (AMD EPYC, Intel Xeon)."]}